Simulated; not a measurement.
{"formula": "FePS3", "space_group": "C2/m", "property": "relaxed structure and ground state", "method": {"name": "HSEsol", "program": "dft", "in_general": "The crystal is relaxed with density functional theory in a plane-wave PAW code, using HSEsol, a hybrid of PBEsol with a quarter of exact exchange at short range, with spin. DFT starts from a learned potential's guess (PET-MAD or PET-OMat) where that lies near the starting structure, and from the starting structure too where the guess goes far. A few collinear magnetic orders are tried wherever a moment survives, and the relaxation keeps the starting symmetry unless such an order lowers it. All this is at 0 K, for perfectly ordered crystals, without zero-point energy, spin–orbit coupling, a Hubbard U or long-range dispersion forces. Here r²SCAN relaxes each crystal first and searches its magnetic orders. HSEsol then relaxes it again on a coarser k-mesh, and its energy is corrected to the usual mesh by the change that r²SCAN shows between the two. In HSE06, where we tested it, that leaves an error of about 2 meV per atom in an insulator, and up to 20 in a metal. Where both functionals give a crystal no moments and a gap of over 0.15 eV, and r²SCAN shows that the coarser mesh displaces its structure, that is corrected in the same way.", "caveats": ["HSEsol keeps HSE06's screening length, which HSE06's authors chose partly by its agreement with 13 solids' measured band gaps, and this crystal may have been among them."]}, "structure": {"cell": {"a": 5.892, "b": 10.236, "c": 6.922, "beta": 106.48}, "sites": [["Fe", "4g", 0, 0.17, 0], ["P", "4i", 0.447, 0, 0.8368], ["S", "4i", 0.2443, 0, 0.2355], ["S", "8j", 0.2445, 0.3339, 0.2384]], "relaxed_in": "HSEsol", "starting_structure": "a measured one from the Crystallography Open Database", "before_relaxation": {"space_group": "C2/m", "cell": {"a": 5.934, "b": 10.28, "c": 6.772, "beta": 107.2}, "sites": [["Fe", "4g", 0, 0.1672, 0], ["P", "4i", 0.4429, 0, 0.8292], ["S", "4i", 0.2508, 0, 0.2474], ["S", "8j", 0.2481, 0.3341, 0.2479]]}}, "values": {"volume_Å3_per_atom": 20.02, "density_g_per_cm3": 3.04, "formation_energy_eV_per_atom": -0.546, "band_gap_eV": 2.41, "least_direct_gap_eV": 2.41, "magnetic_order": "antiferromagnetic", "net_spin_moment_μB_per_formula_unit": 0.0, "largest_atomic_spin_moment_μB": 3.52}, "measured": ["Measured at an unlisted temperature: a = 5.934 Å, b = 10.280 Å, c = 6.772 Å and β = 107.20° (Klingen et al., Zeitschrift für anorganische und allgemeine Chemie 401, 97, 1973; COD 1527654). The relaxed volume is 1.4% larger. In the measured cell, the relaxed fractional coordinates put every atom within 0.08 Å of its measured place."], "notes_on_the_results": {"notes": ["Relaxed FePS₃: space group C2/m, 10 atoms in the primitive cell, 20.02 Å³ per atom, 3.04 g/cm³", "Neighbours: Fe has 6 S (2 at 2.50, 2 at 2.53 and 2 at 2.54 Å) [FeS₆ octahedron, angles 84 to 96°]. P has 3 S (1 at 2.02 and 2 at 2.03 Å) and 1 P at 2.17 Å. S1 has 1 P at 2.02 Å and 2 Fe at 2.54 Å. S2 has 1 P at 2.03 Å and 2 Fe at 2.50 and 2.53 Å. The shortest Fe–Fe distance is 3.37 Å.", "The strongest bonds, judged by their lengths, form layers, and the shortest contact between those is P–S at 3.99 Å.", "DFT ends in this structure both from the starting structure and from a learned potential's guess. Those two relaxations were in r²SCAN, from whose result HSEsol went on.", "Formation energy: −0.546 eV per atom, from ferromagnetic bcc Fe (space group Im-3m), black P (space group Cmce; measured enthalpies usually start from red P or else from white P, which lies higher) and orthorhombic S₈ (space group Fddd).", "Magnetism: antiferromagnetic, with no net moment. Spins are opposed in half of the Fe–Fe pairs at 3.37 Å and in none at 3.48 Å. The spins form (110) layers 1.7 to 3.3 Å apart, two up and two down. The moments within atomic spheres, whose radii are about 0.4 of each atom's shortest bond and so grow with it, are Fe ±3.52; S1 ±0.04; S2 ±0.04 and 0.00 μB. r²SCAN searched the magnetic orders from 13 collinear starts, and its best with opposed spins was then relaxed in HSEsol, as were parallel spins. In HSEsol it lies 26 meV per Fe below them. In r²SCAN itself, the best order with opposed spins lies 26 meV per Fe below parallel spins.", "This order strains the crystal by up to 0.2% and shifts atoms by up to 0.05 Å, which is averaged out in the structure above. Before that averaging, Fe has 6 S (2 at 2.50, 2 at 2.51 and 2 at 2.56 Å).", "r²SCAN had relaxed the crystal to 20.32 Å³ per atom.", "Band gap (HSEsol): 2.41 eV, direct. That is in the zone of the magnetic cell, which is twice as large as the crystal's primitive cell and folds its bands. On this structure r²SCAN's gap is 0.45 eV, and direct."]}, "run_times": {"this_calculation": ["r²SCAN single point, 3 runs (10 atoms): from 8 s (180 k-points, light settings) to 21 s (48 k-points, spin-polarised) on 4 vCPUs, summing to 49 s.", "r²SCAN single point, 16 runs (spin-polarised): from 6 s (20 atoms, 96 k-points, light settings) to 54 s (20 atoms, 240 k-points) on 16 vCPUs, summing to 5.0 min.", "r²SCAN relaxation, 3 runs (10 atoms, spin-polarised): from 2.5 min (80 k-points, 12 steps) to 3.1 min (200 k-points, 13 steps) on 16 vCPUs, summing to 8.3 min.", "r²SCAN relaxation, 7 runs (spin-polarised): from 8 s (10 atoms, 48 k-points, 9 steps) to 74 s (20 atoms, 120 k-points, 9 steps) on 16 vCPUs, summing to 4.2 min.", "r²SCAN single point, 8 runs (spin-polarised): from 8 s (10 atoms, 192 k-points, light settings) to 59 s (10 atoms, 180 k-points, light settings) on 16 vCPUs, summing to 3.4 min.", "HSEsol single point, 4 runs (20 atoms, 32 k-points, spin-polarised): 9.8 to 39 min each on 32 vCPUs, summing to 76 min.", "PBEsol+U single point, 4 runs (20 atoms, 8 k-points, spin-polarised): 6 to 17 s each on 4 vCPUs (AMD EPYC), summing to 54 s.", "PBEsol+U search for the lowest filling of the orbitals, 2 runs (20 atoms, 8 k-points, spin-polarised, light settings): 34 to 80 s each on 4 vCPUs (AMD EPYC).", "HSEsol relaxation, 2 runs (20 atoms, 32 k-points, spin-polarised): 75 min (11 steps) and 79 min (6 steps) on 32 vCPUs (AMD EPYC).", "r²SCAN single point with band energies, 2 runs (20 atoms, 120 k-points, spin-polarised): 17 s (bands at 30 k-points) and 25 s (bands at 201 k-points) on 16 vCPUs (AMD EPYC).", "HSEsol single point with band energies (20 atoms, 18 k-points, bands at 1 k-point, spin-polarised): 5.6 min on 16 vCPUs (AMD EPYC).", "Together these used 130 vCPU-hours."]}}